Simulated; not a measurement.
{"formula": "Cs2Ag2ZrS4", "space_group": "C222", "property": "Bader charges", "method": {"name": "r²SCAN+rVV10, with Bader's analysis of the density", "program": "our DFT code", "known_error": "In our tests on over 100 crystals, our DFT code's and VASP's mean charges of an element differed by 0.01 e in the median, and by about 0.3 e at most, in perchlorates, where our DFT code's match a calculation with all the electrons."}, "notes": ["A Bader charge is not an oxidation state: in a salt it's usually smaller, and in an alloy it also counts how the atoms share the space.", "Our own script averages the atoms' charges, and gives any maximum of the density on a bond between two like atoms of a non-metal or metalloid to those atoms.", "The remaining notes are on the crystal's structure and ground state.", "r²SCAN+rVV10 puts Cu's and Ag's filled d levels too high, so such a compound's gap is typically 0.6 to 1.1 eV too narrow, and can close."], "structure": {"cell": {"a": 6.103, "b": 13.83, "c": 6.093}, "sites": [["Cs", "4k", 0.25, 0.25, 0.2725], ["Ag", "2a", 0, 0, 0], ["Ag", "2c", 0.5, 0, 0.5], ["Zr", "2b", 0, 0.5, 0], ["S", "8l", 0.2291, 0.3977, 0.7723]], "relaxed_in": "r²SCAN+rVV10", "starting_structure": "a calculated one, made by putting other elements into a structure from the Materials Project or the Crystallography Open Database and relaxing it with the learned potential PET-OMat"}, "values": {"mean_charges_e": {"Cs": 0.81, "Ag": 0.3, "Zr": 1.97, "S": -1.05}, "mean_basin_volumes_Å3": {"Cs": 36.5, "Ag": 22.2, "Zr": 13.8, "S": 31.5}}, "ground_state": {"method": "r²SCAN+rVV10", "program": "our DFT code", "energy_above_hull_meV_per_atom": 3, "magnetic_order": "none"}, "run_times": {"this_property": ["Our DFT code, r²SCAN+rVV10 single point with Bader charges (9 atoms, 144 k-points): 41 s on 4 vCPUs (Intel Xeon)."]}}